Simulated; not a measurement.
{"formula": "Ru7B3", "space_group": "P6_3mc", "property": "barrier to an atom's migration", "of": {"atom": "Ru", "mechanism": "vacancy", "path": "the easiest"}, "method": {"name": "r²SCAN in a supercell, on paths from nudged elastic bands in the learned potential PET-MAD", "program": "The DFT code, with UPET 0.3.1 and ASE 3.30 for the paths", "known_error": ""}, "notes": ["The barrier is the least energy, above the lowest form of one isolated vacancy, at which the hops that were found join into an endless path. The energy to make the vacancy, its binding to other defects, and zero-point motion are left out.", "The supercell has 60 atoms and repeats every 8.8 Å, with the crystal's lattice held. The vacancy is neutral, since the crystal is a metal.", "The potential's own figures and the size corrections come from structures that the learned potential PET-MAD relaxed and DFT didn't. The potential was trained on r²SCAN.", "Each energy has its own size correction, for the strain between the defect and its periodic copies, which the potential finds in a cell of 240 atoms.", "The limiting hop is that of DFT's path, and needn't be the one that sets the potential's own barrier.", "An element's sites are numbered in the order in which the structure lists them.", "The search follows a limited number of forms and hops, and can miss a lower path.", "Fixed settings of the search for hops, unless a run says otherwise: BFGS relaxes the defect's forms to 0.015 eV/Å or for 150 steps, whichever comes first. Each hop is first relaxed halfway along, in up to 5 of the roomiest ways past the atoms in between. Only hops that may bear on a barrier, and a few more, get a band, by one of those ways. Another way gets one only if its middle lies below that band's top, so a lower way can be missed. A band starts with 5 to 9 images between its ends, and has springs of 1 eV/Å² and the improved tangent. FIRE moves it to 0.3 eV/Å or for 25 steps, and then, with its top image climbing and looser limits for the others, to 0.04 eV/Å or for 80 steps. A band that passes a resting place is split there. A top image that hasn't settled is then moved on its own, by BFGS. A hop is given up if its ends relax to other places, if over 0.12 eV/Å is left on its top image, or if an atom jumps over 2.2 Å between images. In a larger cell BFGS relaxes each form and saddle to 0.01 eV/Å or for 110 steps, with a saddle kept from moving along its unstable mode, or along its band if none is found. It counts as lost there if its fastest atom's distance to one of its 4 nearest neighbours changes by over 0.3 Å. Any band still running 120 minutes into the search is stopped, and so is any relaxation at 180 minutes.", "Fixed settings of the denser bands in PET-MAD: up to 12 hops that still have no saddle, and may decide the easiest path or the barrier that was asked for, get such bands from two starts, and keep the lower. Those have 7 to 35 images between their ends, whatever number the run has set, and springs of 5 eV/Å². FIRE moves them whole for up to 250 steps, and only then do their top images climb, by BFGS. They are given up 220 minutes into the search, and in this potential the search's other two limits on time are 180 minutes longer than usual.", "Fixed settings of DFT's correction of a hop: it takes up to 10 quasi-Newton steps, which start from the potential's force constants and move no atom over 0.2 Å. They end once the next is predicted to change the energy by under 0.02 eV, or 0.06 after the last that is allowed, and that change is added. A saddle whose first forces reach 0.15 eV/Å (rms) is also tested by a step off it, if any step is left."], "structure": {"cell": {"a": 7.46, "c": 4.703}, "sites": [["Ru", "2b", "1/3", "2/3", 0], ["Ru", "6c", 0.1214, 0.8786, 0.1712], ["Ru", "6c", 0.457, 0.543, 0.4977], ["B", "6c", 0.1897, 0.8103, 0.7607]], "relaxed_in": "r²SCAN", "starting_structure": "a measured one from the Crystallography Open Database"}, "values": {"barrier_eV": 2.32, "path_crosses_the_crystal": "in all three directions", "hops_calculated_in_DFT": [{"between": "Ru3 and Ru3", "length_Å": 2.77, "direction": "along a", "saddle_above_the_lowest_form_eV": 2.11}, {"between": "Ru3 and Ru3", "length_Å": 2.6, "saddle_above_the_lowest_form_eV": 2.32}, {"between": "Ru3 and Ru2", "length_Å": 2.83, "saddle_above_the_lowest_form_eV": 2.33}, {"between": "Ru2 and Ru2", "length_Å": 2.72, "direction": "along a", "saddle_above_the_lowest_form_eV": 2.42}, {"between": "Ru3 and Ru1", "length_Å": 2.71, "direction": "along ⟨1 −1 0⟩", "saddle_above_the_lowest_form_eV": 2.65}, {"between": "Ru2 and Ru2", "length_Å": 2.83, "saddle_above_the_lowest_form_eV": 2.72}], "energy_above_the_lowest_form_eV": {"Ru3": 0.0, "Ru1": 0.05}, "neighbours_of_the_moving_atom": {"at_the_limiting_saddle": "2 B at 2.05 to 2.08 Å and 4 Ru at 2.53 to 2.67 Å", "nearest_other_atom_there": "B at 2.88 Å", "nearest_B_there_had_they_not_moved": "1.97 to 2.04 Å", "nearest_B_when_it_is_on_its_lattice_site": "2 at 2.14 Å"}, "size_correction_in_the_barrier_eV": 0.06, "by_the_learned_potential_alone": {"barrier_eV": 2.39, "energies_along_the_limiting_hop_without_size_correction_eV": [0.0, 0.72, 2.37, 1.84, 0.86, 0.2, 0.0], "limiting_hop_bows_by_Å": 0.0}}, "ground_state": {"method": "r²SCAN", "program": "dft", "energy_above_hull_meV_per_atom": 72, "magnetic_order": "none"}, "notes_on_the_results": {"notes": ["As the potential relaxes it, without DFT, the vacancy is lowest at Ru3. It is 0.14 eV higher at Ru1 and 0.36 eV higher at Ru2.", "On the potential's vacancy and saddle, r²SCAN found forces of 0.21 eV/Å (rms). Relaxing them in r²SCAN moved atoms by up to 0.09 Å. That took 1 step for the vacancy and 3 steps for the saddle.", "Of 11 candidate hops, the potential has a finished band for 9. The search dropped 1 of the 11 beforehand, for lying over about 5 eV halfway or for sliding to another resting place. With no correction for the cell's size, it has the limiting hop's top at 2.37 eV. The lowest hops that this calculation left to the potential are one from Ru1 to Ru2, of 2.85 Å, with its top at 2.73 eV; one from Ru3 to Ru2, of 2.84 Å, at 2.88 eV; one from Ru3 to Ru1, of 2.83 Å, at 3.14 eV. Those with no finished band include one from Ru3 to Ru1, of 2.85 Å, whose roughly relaxed middle lies at 3.40 eV.", "In the supercell the potential has 2.45 eV for the saddle that limits its own easiest path, and on the same structures, with no atom moved, a second potential, PET-OMat, has 2.49 eV."]}, "run_times": {"this_property": ["The learned potential PET-MAD, relaxations and nudged elastic bands for a vacancy's hops, then single points of the smaller cell in PET-OMat (59 atoms, at least 9 paths, minima and saddles relaxed again with 239 atoms): 16 min on 16 vCPUs (AMD EPYC).", "The learned potential PET-MAD, finite-difference Hessian to precondition DFT's steps, 8 runs (59 atoms): 42 to 51 s each on 4 vCPUs (AMD EPYC), summing to 6.2 min.", "r²SCAN single point, 26 runs (59 atoms, 108 k-points): 50 s to 3.3 min each on 16 vCPUs (AMD EPYC), summing to 56 min.", "Together these used 20 vCPU-hours."]}}